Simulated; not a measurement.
{"formula": "KTb(C2O4)(SO4)·H2O", "space_group": "P2_1/c", "property": "relaxed structure and formation energy", "method": {"name": "r²SCAN+rVV10", "program": "our DFT code", "known_error": "On molecular and organic crystals with hydrogen in our tests, none with a Hubbard U, it put 14 formation energies 0.1 eV per atom below their measured enthalpies, and made volumes 5% too small, on average. Its competing phases and elements may have used any of our builds. Put on one zero, their energies agreed within 0.13 meV per atom in nine of ten, but about one magnetic run in fifty ended in another state."}, "notes": ["A learned potential took the relaxation's first steps, and DFT finished it. No distortion of lower symmetry was looked for, except any that an order of spins or orbitals brings, so the crystal may be unstable against one.", "The hull is built from a list of measured and predicted phases of these elements, in the same method. Most of those were relaxed by a learned potential and then loosely by DFT, which in a few left the potential's cell as it was.", "A label such as H1 counts that element's sites, in the structure's order.", "Our list of phases has no other structure of this formula, so none was compared.", "Tb is calculated as trivalent, with its 4f electrons held in the core, so their moment and levels are left out. Its PAW file is pslibrary's, regenerated with an added f projector that was set by agreement with VASP.", "Holding 4f in the core leaves false steps in formation energy from one lanthanide to the next. In our tests against measurement, and relative to La₂O₃, the sesquioxides in plain r²SCAN are bound too weakly by 0.4 eV for each Pr, 0.25 for Nd and 0.1 for Sm, and too strongly by up to 0.1 for Tb to Er and 0.2 for Tm. Gd's and Lu's, with 4f in the valence, are 0.15 and 0.2 too weak on that scale. The steps are smaller in alloys. The energy above the hull mostly cancels these steps. A frozen 4f shell overstates the lanthanides' contraction. In our r²SCAN tests against measured cells, insulators' volumes were typically 2% too large with Pr or Nd and 1 to 2% too small with Dy to Tm, against 0.5% too large with Y, La or Lu. Tb's filled 4f level can really lie above the anions' bands, and narrow the gap greatly. Tb₂O₃'s measured optical gap is 3.8 eV (quoted by Gillen et al., arXiv:1208.0503), while in our test HSE06 gave 5.1 with Tb's 4f shell frozen.", "The gap in r²SCAN+rVV10 is usually too narrow, unless a real 4f level lies inside it."], "structure": {"cell": {"a": 6.518, "b": 8.475, "c": 14.455, "beta": 112.95}, "sites": [["K", "4e", 0.037, 0.1504, 0.3021], ["Tb", "4e", 0.3302, 0.2441, 0.5854], ["H", "4e", 0.0334, 0.0375, 0.9199], ["H", "4e", 0.2678, 0.0341, 0.9158], ["C", "4e", 0.3659, 0.5338, 0.7327], ["C", "4e", 0.4118, 0.0383, 0.7794], ["S", "4e", 0.2631, 0.6657, 0.0274], ["O", "4e", 0.0541, 0.7432, 0.961], ["O", "4e", 0.175, 0.0938, 0.9434], ["O", "4e", 0.2172, 0.0511, 0.1705], ["O", "4e", 0.2461, 0.006, 0.5027], ["O", "4e", 0.2637, 0.1284, 0.7236], ["O", "4e", 0.3001, 0.6879, 0.1333], ["O", "4e", 0.3479, 0.6088, 0.8037], ["O", "4e", 0.3943, 0.5533, 0.3449], ["O", "4e", 0.4502, 0.7366, 0.0082]], "relaxed_in": "r²SCAN+rVV10", "before_relaxation": {"source": "a calculated one from the Materials Project", "space_group": "P2_1/c", "cell": {"a": 6.624, "b": 8.682, "c": 14.779, "beta": 112.93}, "sites": [["K", "4e", 0.0338, 0.1514, 0.302], ["Tb", "4e", 0.33, 0.2418, 0.5866], ["H", "4e", 0.039, 0.0405, 0.9182], ["H", "4e", 0.2767, 0.0332, 0.9202], ["C", "4e", 0.3638, 0.5332, 0.7319], ["C", "4e", 0.4168, 0.0345, 0.7798], ["S", "4e", 0.2598, 0.6623, 0.0235], ["O", "4e", 0.0472, 0.7317, 0.9571], ["O", "4e", 0.1809, 0.0953, 0.9437], ["O", "4e", 0.213, 0.0495, 0.1707], ["O", "4e", 0.2505, 0.0079, 0.5037], ["O", "4e", 0.2685, 0.123, 0.7251], ["O", "4e", 0.2981, 0.6902, 0.1272], ["O", "4e", 0.349, 0.61, 0.8016], ["O", "4e", 0.4003, 0.5569, 0.3444], ["O", "4e", 0.4386, 0.734, 0.0005]]}}, "values": {"formation_energy_eV_per_atom": -1.933, "energy_above_hull_meV_per_atom": 15, "band_gap_eV": 3.76, "gap_is_direct": true, "least_direct_gap_eV": 3.76, "density_g_per_cm3": 3.61, "volume_Å3_per_atom": 11.49, "magnetic_order_without_4f_moments": "none", "dimensions_of_bonding": 3, "is_polar": false, "nearest_neighbours_Å": {"H–O": 0.98, "C–O": 1.25, "S–O": 1.47, "Tb–O": 2.3, "K–O": 2.72}, "neighbours": {"K": "10 O at 2.72 to 3.48 Å [2 more O at 3.72 to 3.78 Å]", "Tb": "8 O at 2.30 to 2.41 Å", "H1": "1 O at 0.98 Å, facing 1 O at 1.81 Å (O–H···O 157°)", "H2": "1 O at 0.98 Å, facing 1 O at 1.71 Å (O–H···O 168°)", "C1 and C2": "2 O at 1.25 to 1.26 Å (126° apart) and 1 C at 1.53 Å", "S": "4 O (1 at 1.47, 2 at 1.48 and 1 at 1.49 Å)", "O1": "1 S at 1.48 Å and 1 Tb at 2.33 Å", "O2": "2 H at 0.98 Å (105° apart), 1 Tb at 2.35 Å and 1 K at 2.87 Å", "O3 and O8": "1 C at 1.26 Å, 1 Tb at 2.40 Å and 1 K at 2.73 to 2.90 Å", "O4": "1 S at 1.49 Å, 1 Tb at 2.30 Å and 1 K at 2.95 Å", "O5 and O7": "1 C at 1.25 Å, 1 Tb at 2.38 to 2.41 Å and 2 K at 2.88 to 3.13 Å", "O6": "1 S at 1.47 Å and 1 K at 2.72 Å", "O9": "1 S at 1.48 Å, 1 Tb at 2.32 Å and 1 K at 3.48 Å"}, "shortest_distances_of_other_pairs_Å": {"K–C": 3.12, "K–S": 3.7, "K–Tb": 3.87}, "lowest_mixture_of_other_formulas": [{"formula": "Tb2(SO4)3·8H2O", "space_group": "C2/c", "share_of_atoms": 0.285, "formation_energy_eV_per_atom": -1.635, "structure_is_from": "the Materials Project"}, {"formula": "KTb(CO3)2", "space_group": "C2/c", "share_of_atoms": 0.278, "formation_energy_eV_per_atom": -2.372, "structure_is_by_analogy": true}, {"formula": "KTb(SO4)2", "space_group": "P-1", "share_of_atoms": 0.25, "formation_energy_eV_per_atom": -2.334, "structure_is_by_analogy": true}, {"formula": "KHCO3", "space_group": "P-1", "share_of_atoms": 0.083, "formation_energy_eV_per_atom": -1.664, "structure_is_from": "the Materials Project"}, {"formula": "CO2", "space_group": "Pa-3", "share_of_atoms": 0.073, "formation_energy_eV_per_atom": -1.384, "structure_is_from": "the Materials Project"}, {"formula": "C", "share_of_atoms": 0.031}], "energy_above_that_mixture_meV_per_atom": 15}, "measured": ["Measured at 113 K: a = 6.527 Å, b = 8.507 Å, c = 14.591 Å and β = 112.65° (Sun et al., Acta Crystallographica E, 2009; COD 2222245). The relaxed volume is 1.7% smaller. In the measured cell, the relaxed fractional coordinates put every atom but H within 0.07 Å of its measured place, and every H within 0.46 Å. A measured place of H is often rough, above all where it was found with X-rays, which hardly see H and put it too near the atom that it is bonded to.", "Measured: volume 11.68 Å³/atom (113 K, diffraction).", "Measured: volume 12.00 Å³/atom (173 K, diffraction)."], "notes_on_the_results": {"notes": ["Through its 8 O, Tb shares corners with 3 S. Through its 4 O, S shares corners with 3 Tb. That count leaves out K and C.", "The formation energy is relative to bcc K, hcp Tb (taken without spin, though weak 5d moments would lower that metal by about 20 meV per atom in r²SCAN with 4f frozen), H₂ molecules, graphite, orthorhombic S₈ and O₂ molecules.", "The relaxed crystal is itself among the listed phases, one from the Materials Project, and the Materials Project or the COD lists a sample in its space group.", "No moments survive from a start with parallel spins.", "The band gap is direct, at Γ."]}, "run_times": {"relaxation_and_ground_state": ["The learned potential PET-OMat, first guess at the structure, which DFT may not use (64 atoms): 13 s on 4 vCPUs (Intel Xeon).", "Our DFT code, r²SCAN+rVV10 single point, 2 runs (64 atoms): 26 s (48 k-points) and 38 s (18 k-points, spin-polarised) on 16 vCPUs (Intel Xeon).", "Our DFT code, r²SCAN+rVV10 relaxation (64 atoms, 18 k-points, 9 steps): 62 s on 16 vCPUs (Intel Xeon).", "Our DFT code, r²SCAN+rVV10 single point with band energies, 2 runs (64 atoms, 18 k-points): 15 s (bands at 5 k-points) and 36 s (bands at 42 k-points) on 16 vCPUs (Intel Xeon).", "Together these used 48 vCPU-minutes."]}}